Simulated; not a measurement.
{"formula": "Sr3Mg3Al8", "space_group": "Immm", "property": "plasma frequency and Fermi velocity", "method": {"name": "r²SCAN", "program": "The DFT code and BoltzTraP2 26.3.1", "known_error": "In our tests on 28 metals, its plasma frequencies missed the measured ones by 13% in the median and were mostly too high, most of all in the magnets Fe and FeSn, at 1.7 and 2.6 times the measured."}, "notes": ["BoltzTraP2 interpolated the bands from 2022 irreducible k-points. The sums over the Fermi surface are at 300 K, without spin–orbit coupling. The plasma frequency is Drude's, unscreened. All electrons are taken to have one mean free path λ, which isn't calculated. Correlations that make electrons heavier are left out."], "values": {"plasma_frequency_eV": 3.37, "rms_fermi_velocity_1e5_m_per_s": 6.02, "resistivity_times_mean_free_path_1e-16_ohm_m2": 28.9, "lowest_plasma_frequency_eV": 2.49, "highest_plasma_frequency_eV": 3.91, "resistivity_times_mean_free_path_along_best_axis_1e-16_ohm_m2": 23.4, "resistivity_times_mean_free_path_along_worst_axis_1e-16_ohm_m2": 47.4}, "structure": {"cell": {"a": 4.572, "b": 10.333, "c": 13.947}, "sites": [["Sr", "2a", 0, 0, 0], ["Sr", "4i", 0, 0, 0.3023], ["Mg", "2d", 0.5, 0, 0.5], ["Mg", "4h", 0, 0.2036, 0.5], ["Al", "8l", 0, 0.2706, 0.1524], ["Al", "8l", 0, 0.3686, 0.3375]], "relaxed_in": "r²SCAN", "starting_structure": "a calculated one from the Alexandria database"}, "ground_state": {"method": "r²SCAN", "program": "dft", "energy_above_hull_meV_per_atom": 12, "magnetic_order": "none"}, "notes_on_the_results": {"notes": ["The plasma frequency is 3.91 eV along c, 3.55 along a and 2.49 along b, with a root mean square of 3.37. On their own k-mesh, these sums have 0.28 states per eV and atom at the Fermi level.", "The resistivity times λ is 23.4 × 10⁻¹⁶ Ω m² along c, 25.0 along a and 47.4 along b, with a harmonic mean of 28.9."]}, "run_times": {"this_property": ["r²SCAN single point with band energies, 9 runs (14 atoms, 135 k-points): from 8 s (bands at 54 k-points) to 93 s (bands at 2,022 k-points) on 16 vCPUs (AMD EPYC), summing to 4.6 min.", "BoltzTraP2, band interpolation and Boltzmann transport, 5 runs (14 atoms, 7 bands): from 3 s (54 irreducible k-points) to 21 s (2,022 irreducible k-points) on 4 vCPUs (AMD EPYC), summing to 37 s.", "Together these used 76 vCPU-minutes."]}}